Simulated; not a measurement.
{"formula": "MnGe2Se4", "space_group": "R-3m", "property": "band gap", "method": {"name": "HSE06, without phonons or spin–orbit coupling", "program": "dft", "known_error": "In our tests HSE06 left no gap in two magnets that are measured to have one of about 1 eV or more."}, "notes": ["The calculation keeps the crystal's symmetry, so it could miss a gap that needs orbitals or charges to order, or atoms to pair.", "The remaining notes are on the crystal's structure and ground state.", "Without a U, r²SCAN+rVV10 can turn an insulating sulfide or selenide with moments into a metal, as r²SCAN did GaV₄S₈ in our tests, though most such metals had no gap in HSE06 either.", "r²SCAN+rVV10 can give a metal moments that are too large, or that the real one lacks, and can choose the wrong order."], "caution": "The crystal's structure or ground state is in some doubt; see the notes after the results.", "values": {"band_gap_eV": 0.0}, "structure": {"cell": {"a": 3.712, "c": 38.363}, "sites": [["Mn", "3a", 0, 0, 0], ["Ge", "6c", 0, 0, 0.2432], ["Se", "6c", 0, 0, 0.1261], ["Se", "6c", 0, 0, 0.3706]], "relaxed_in": "r²SCAN+rVV10", "starting_structure": "a calculated one from the Alexandria database"}, "ground_state": {"method": "r²SCAN+rVV10", "program": "dft", "energy_above_hull_meV_per_atom": 32, "band_gap_eV": 0.0, "magnetic_order": "antiferromagnetic"}, "notes_on_the_results": {"notes": ["The remaining notes are on the crystal's structure and ground state.", "A non-collinear magnetic order, of which none was calculated, is likely to be lower.", "In its magnetic order, a distortion strains the crystal by up to 0.5% and shifts atoms by up to 0.03 Å, which is averaged out in the structure that is given."]}, "run_times": {"this_property": ["HSE06 single point with band energies, 2 runs (28 atoms, 20 k-points, bands at 9 k-points, spin-polarised): 19 to 23 min each on 32 vCPUs (Intel Xeon).", "PBEsol+U single point, 2 runs (28 atoms, 10 k-points, spin-polarised): 14 s each on 4 vCPUs.", "PBEsol+U search for the lowest filling of the orbitals (28 atoms, 10 k-points, spin-polarised, light settings): 19 s on 4 vCPUs (AMD EPYC 9R45).", "Together these used 22 vCPU-hours."]}}